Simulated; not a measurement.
{"formula": "Np3Te4", "space_group": "I-43d", "property": "a calculation that gave no result", "of": {"calculation": "harmonic phonons", "settings": {"functional": "r2SCAN", "listed": true, "wide": true}}, "method": {"name": "harmonic phonons, for the crystal as relaxed in r²SCAN+rVV10", "program": "dft"}, "notes": ["The remaining notes are on the crystal's structure and ground state.", "A partly filled 5f shell has several states in r²SCAN, and a calculation can end in one that is up to 0.1 eV per atom above the lowest, with another gap and another ranking of the magnetic orders. In our tests, r²SCAN's volumes for metals with moments on uranium, plutonium or americium ran from 6% too small to 15% too large.", "The ground state's moments on neptunium are the spins alone, without the orbital moments that spin–orbit coupling brings. The real moments on neptunium, and their order, may be quite different, and in many such metals they vanish.", "DFT can miss strong correlation in the 5f bands of neptunium, so the real states at the Fermi level may be quite different.", "r²SCAN+rVV10 can give a metal moments that are too large, or that the real one lacks, and can choose the wrong order."], "caution": "The crystal's structure or ground state is in some doubt; see the notes after the results.", "structure": {"cell": {"a": 9.446}, "sites": [["Np", "12a", 0.375, 0, 0.25], ["Te", "16c", 0.0749, 0.0749, 0.0749]], "relaxed_in": "r²SCAN+rVV10", "starting_structure": "a measured one from the Crystallography Open Database"}, "ground_state": {"method": "r²SCAN+rVV10", "program": "dft", "energy_above_hull_meV_per_atom": 0, "magnetic_order": "ferromagnetic"}, "notes_on_the_results": {"notes": ["It was stopped before it finished.", "The remaining notes are on the crystal's structure and ground state.", "A distortion to a lower symmetry strains the crystal by up to 0.3% and shifts atoms by up to 0.03 Å, which is averaged out in the structure that is given."]}, "run_times": {"this_calculation": ["r²SCAN+rVV10 single point, with its SCF unconverged, 72 runs (spin-polarised): from 31 min (14 atoms, 128 k-points) to 2.2 h (28 atoms, 64 k-points) on 16 vCPUs, summing to 104 h.", "r²SCAN+rVV10 single point (14 atoms, 128 k-points, spin-polarised): 31 min on 16 vCPUs (Intel Xeon).", "r²SCAN+rVV10 single point (14 atoms, 128 k-points, spin-polarised): 1.7 h on 32 vCPUs (Intel Xeon).", "Together these used 1727 vCPU-hours."]}}